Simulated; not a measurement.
{"formula": "CaF2", "space_group": "Fm-3m", "property": "the optical frequencies, with the atoms that move in each", "method": {"name": "lattice dynamics at Γ, starting from the crystal as relaxed in vdW-DF3-opt2", "program": "VASP 6.6.1", "run_in": "vdW-DF3-opt2", "as_run": ["VASP calculated the vibrations at Γ from displacements in vdW-DF3-opt2, for the relaxed crystal."], "in_general": "The harmonic frequencies at the zone centre of the primitive cell are calculated in the ground state's own method and magnetic order, for a metal or an insulator. They leave out the longitudinal shift, anharmonicity and the rest of the zone, so they can't show that a crystal is stable. Against 15 or more crystals' measurements, r²SCAN's and HSE06's highest frequency was typically 2 or 3% off, more if soft. Our DFT code gives the force constants, or VASP the forces on displaced atoms, from which our own scripts take them. The scripts impose the crystal's symmetry and the acoustic sum rule, and find the modes."}, "notes": ["VASP calculated the vibrations at Γ from displacements in vdW-DF3-opt2, for the relaxed crystal."], "values": {"lowest_optical_vibration_at_Γ_in_cm⁻¹": 255, "highest_vibration_at_Γ_without_the_longitudinal_shift_in_cm⁻¹": 324}, "structure": {"cell": {"a": 5.442}, "sites": [["Ca", "4a", 0, 0, 0], ["F", "8c", 0.25, 0.25, 0.25]], "relaxed_in": "vdW-DF3-opt2", "starting_structure": "a measured one from the Crystallography Open Database"}, "notes_on_the_results": {"notes": ["Optical vibrations at Γ in cm⁻¹, each with the element that has the largest share of its kinetic energy: 255 (×3, 51% F), 324 (×3, 100% F). In a polar crystal these are the transverse frequencies.", "Each element's frequency in cm⁻¹, if one of its atoms moved in every primitive cell, all in step, with the other atoms held, as a root mean square over sites and directions: Ca 178 and F 263. That leaves out the forces between an atom and its own copies, the nearest 3.8 Å away, so an atom that moved alone could be far faster. The root mean square of all the frequencies at Γ, with the three acoustic ones as zero, is 238 cm⁻¹."]}, "run_times": {"this_calculation": ["VASP, vdW-DF3-opt2 forces in one displaced cell for Γ phonons, 2 runs (3 atoms, 6×6×6 k-mesh): 16 to 28 s each on 16 vCPUs (Intel Xeon)."]}}